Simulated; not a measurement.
{"formula": "InGa3As4", "space_group": "P-43m", "property": "point defect", "of": {"defect": "interstitial H"}, "method": {"name": "HSE06 supercell at one k-point, with the atoms held where r²SCAN+rVV10 left them after a search in PBEsol, and corrected for its size", "program": "VASP 6.6.1, with our DFT code for the band gap and the permittivities, our DFT code for the step to the valence-band top, and pydefect 0.10.1 for the correction", "known_error": "Hydrogen's levels were 0.09 eV from measured ones on average in eight semiconductors. Any check of this hybrid's levels against measurement, here or in the notes, used r²SCAN's step from the supercell's highest filled level to the valence-band top. None was repeated with the hybrid's own step, which is used here. That step is calculated in our DFT code, and is taken to be the same in VASP."}, "notes": ["Charges from +1 to −1 were calculated, in a supercell of 48 atoms whose images lie 10.0 Å apart. There, at one mean-value k-point, away from Γ, VASP relaxed ten defect structures with PBEsol, and then, with r²SCAN+rVV10, the best at each charge that the defect held. A relaxation stops, often at its first step in the second functional, once it is predicted to gain under 4 meV more in the first or 8 meV in the second, and that gain is counted. One that runs out of steps may have up to 50 meV left. The size correction (after Kumagai and Oba) uses a static permittivity of 14.3.", "Only its likeliest places were calculated, so a lower one may have been missed. Only the nearest neighbours are listed, so longer bonds may be left out."], "caution": "Some of these results are doubtful; see the notes after them.", "values": {"host_band_gap_eV": 1.0, "stable_charges": [1, -1], "transition_levels": [{"charges": "+1/-1", "above_valence_band_eV": 0.89, "below_conduction_band_eV": 0.11}]}, "structure": {"cell": {"a": 5.757}, "sites": [["In", "1a", 0, 0, 0], ["Ga", "3c", 0, 0.5, 0.5], ["As", "4e", 0.2596, 0.2596, 0.2596]], "relaxed_in": "r²SCAN+rVV10", "starting_structure": "an ordered model of a disordered alloy, made by putting other elements into a structure from the Materials Project or the Crystallography Open Database and relaxing it with the learned potential PET-OMat"}, "ground_state": {"method": "r²SCAN+rVV10", "program": "our DFT code", "energy_above_hull_meV_per_atom": 20, "magnetic_order": "none"}, "notes_on_the_results": {"notes": ["VASP then ran HSE06 on three of the defect's structures and on the perfect cell, with the atoms held. Those are the states that were stable in r²SCAN or might become so, and the hybrid hasn't tested any other charge. The valence-band top is the perfect cell's highest level, moved by HSE06's own step from its k-point to the true top, and the gap of 1.0 eV is HSE06's by our DFT code. The step from the perfect cell's highest filled level to the valence-band top is 0.69 eV, by two HSE06 runs in our DFT code on r²SCAN+rVV10's structures: the perfect supercell at its one k-point, and the crystal's own cell on a k-mesh. Having only one k-point shifts that level, usually downwards through the exact exchange, and counting the step from it cancels that error.", "As the Fermi level rises through the gap, the defect's charge goes from +1 to −1. (+1/−1) lies 0.89 eV above the valence-band top and 0.11 eV below the conduction-band bottom. It takes more than one electron at once (negative U), and there the charge 0 lies 0.10 eV higher by a hydrogen-like estimate.", "Counting from the valence-band top, the study from r²SCAN+rVV10's energies, in the same gap, has (+1/−1) at 0.78 eV.", "At a charge of +1, it has 1 As at 1.56 Å and 1 Ga at 1.88 Å. At a charge of −1, it has 1 Ga at 1.63 Å.", "The level (+1/−1) lies so near the conduction-band bottom that the charge −1 may not be stable.", "The remaining notes are on the crystal's structure and ground state.", "At its size, the gap in r²SCAN+rVV10 is typically 20 to 40% too narrow, by our tests, and can be under half the real one."]}, "run_times": {"this_property": ["Our DFT code, r²SCAN single point, 2 runs (8 atoms): 5 s (54 k-points) and 7 s (256 k-points) on 4 vCPUs (AMD EPYC).", "Our DFT code, r²SCAN single point with band energies, 3 runs (8 atoms): from 5 s (128 k-points, bands at 2 k-points) to 11 s (128 k-points, bands at 48 k-points) on 4 vCPUs (AMD EPYC), summing to 21 s.", "Our DFT code, HSE06 single point with band energies (8 atoms, 5×5×5 k-mesh, bands at 1 k-point): 36 s on 16 vCPUs (AMD EPYC).", "Our DFT code, r²SCAN DFPT Γ-point phonons, permittivity and Born charges with their ground state (8 atoms, 256 k-points, 256-point k-mesh for the density and further k-points of its own for the field's response): 33 s on 16 vCPUs (AMD EPYC).", "pydefect, finite-size charge corrections, 12 runs: 2 to 3 s each on 4 vCPUs (AMD EPYC), summing to 26 s.", "Our DFT code, HSE06 single point of the perfect supercell for the step to the valence-band top (48 atoms, 1 k-point): 16 s on 16 vCPUs (Intel Xeon).", "Our DFT code, HSE06 single point with band edges for the step to the valence-band top (8 atoms, 125 k-points): 12 s on 16 vCPUs (Intel Xeon).", "Its runs, timed or not, include those on the perfect crystal, and the semilocal search for the defect's structures."]}}